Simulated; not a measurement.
{"material": "HfOs on AlGaN₂(0001)", "family": "contacts to nitride semiconductors", "design": {"semiconductor": "AlGaN2", "face": "(0001)", "contact": "HfOs"}, "name": "HfOs on AlGaN₂(0001)", "semiconductor": "AlGaN2", "semiconductor_face": "(0001)", "contact": "HfOs", "contact_structure": "relaxed from COD 1523505", "contact_space_group": "Pm-3m", "spin": "none, so any magnetic order is left out", "terminating_element": null, "segregated_element": null, "method": "Periodic cells of alternating semiconductor and contact, each with two interfaces and its own orientation of the contact, which takes the strain. The learned potential PET-MAD chose each cell's endings and arrangement. Our DFT code then relaxed all but the semiconductor's middle in r²SCAN (PAW, 480 eV). A barrier joins r²SCAN's Fermi level to the bulk's HSE06 band edges through the electrostatic potential in that middle, with spin–orbit coupling in the valence edge. It is the named face's, and the interface energy is the mean of that face's and the opposite one's. The interface energy is against the bulk semiconductor and the strained contact, whose strain energy is the learned potential's, at the chemical potentials given, which are in the middle of any range that is left free, and against the pure element for any added atoms. That with no reservoir has each cell at the potentials that favour it least, of those that the two crystals allow with the difference between the two mixed elements held as given. A relaxation has settled once its forces are under 0.12 eV/Å and the next step promises under 0.03 eV, or once they are under 0.35 eV/Å and two steps have gained under 0.03 eV.", "check_against_measurements": {"summary": "This method failed its comparison with measurements on such contacts. Against published electron barriers of 13 contacts on GaN and AlN, it was 1.16 eV off (root mean square), though studies of n-type and p-type layers differ by more than that among themselves. Within one study, the difference between two contacts was 1.00 eV off, which is worse than the 0.42 eV of predicting none. AlGaN₂, BN, most compounds and interface energies are unchecked. That comparison came before the search was made to favour stoichiometric faces, and a rerun of most of its cases was still worse than predicting none. The calculated gaps of GaN and AlN are 3.15 and 5.61 eV, against a measured 3.43 (Liu et al., MRS Proceedings) and 6.02 (Physical Review B 82, 075208, 2010). So these values are this method's, and aren't known to be a real contact's.", "properties": {}}, "notes": ["across this face the ordered alloy is a stack of pure planes, and each face is tried with only three of its four endings, so which parent compound's layer the contact meets, and a surplus of up to a plane, needn't be a preference", "on this polar face the barrier is rough, as the potential's slope in the semiconductor's middle is followed in a straight line to the face", "every interface is clean and at 0 K; the search lets the outer 3 to 4 Å of each crystal mix, which for a reactive metal can take up most or all of the contact, as that may be only 11 Å thick", "the search is short and can miss the lowest arrangement, and the barriers have no image lowering or band bending", "the k-mesh is shifted to leave out the zone's centre, so states at a band's very edge aren't sampled; a negative barrier means that the Fermi level lies in the band, and its size is rough", "VASP supplied the band edges' small steps from the k-mesh to the true extrema, and the spin–orbit shift", "the two mixed elements' chemical potentials differ as the energies of formation of AlN and GaN do, or as nearly as the contact allows", "in choosing the cells, any more or less N than a stoichiometric face has was priced at whichever end of the semiconductor's range of chemical potentials favours it least", "AlGaN₂ is an ordered crystal, which stands for the alloy with equal parts", "the search could add or remove outer atoms, so the element that meets the contact needn't be the one that usually ends this face"], "caution": "Some of these results are doubtful; see the notes after them.", "electron_barrier_eV": 1.6, "hole_barrier_eV": 2.59, "hse06_band_gap_eV": 4.18, "interface_energy_J_per_m2": 1.68, "interface_energy_with_no_reservoir_J_per_m2": 2.22, "values_are": "means over the cells", "cells_without_a_result": 0, "barrier_standard_error_eV": 0.18, "barrier_standard_error_is": "from these cells' scatter", "chemical_potentials_against_the_elements_eV": {"Al": -2.6, "Ga": -0.65, "N": -0.65, "Hf": -0.77, "Os": -0.77}, "cells": [{"contact_face": "(111)", "contact_strains_percent": [4.7, 4.7], "area_angstrom2": 60.0, "formula": "Al28Ga34Hf26N63Os21", "electron_barrier_eV": 1.79, "hole_barrier_eV": 2.39, "interface_energy_J_per_m2": 1.51, "rough_electron_barrier_at_the_opposite_face_eV": 0.97, "k_mesh": [4, 4, 1], "largest_force_eV_per_angstrom": 0.048, "relaxation_settled": true, "thickest_mixed_layer_angstrom": 2.0, "contact_atoms": 47, "contact_atoms_over_3.6_angstrom_from_the_semiconductors": 32, "structure_from_the_learned_potential": {"lattice_angstrom": [[-1.573, 8.172, 0.0], [-6.291, -5.448, 0.0], [1.997, 3.821, 37.778]], "species": ["Os", "Os", "Os", "Hf", "Hf", "Hf", "Os", "Os", "Os", "Hf", "Hf", "Hf", "Hf", "Hf", "N", "N", "N", "N", "N", "N", "N", "Ga", "Ga", "Ga", "Ga", "Ga", "Ga", "Ga", "N", "N", "N", "N", "N", "N", "N", "Al", "Al", "Al", "Al", "Al", "Al", "Al", "N", "N", "N", "N", "N", "N", "N", "Ga", "Ga", "Ga", "Ga", "Ga", "Ga", "Ga", "N", "N", "N", "N", "N", "N", "N", "Al", "Al", "Al", "Al", "Al", "Al", "Al", "N", "N", "N", "N", "N", "N", "N", "Ga", "Ga", "Ga", "Ga", "Ga", "Ga", "Ga", "N", "N", "N", "N", "N", "N", "N", "Al", "Al", "Al", "Al", "Al", "Al", "Al", "N", "N", "N", "N", "N", "N", "N", "Ga", "Ga", "Ga", "Ga", "Ga", "Ga", "Ga", "Al", "N", "N", "N", "N", "N", "N", "N", "Al", "Al", "Al", "Al", "Al", "Al", "Ga", "N", "N", "N", "N", "N", "N", "Hf", "Ga", "Ga", "Ga", "Ga", "N", "Hf", "Hf", "Ga", "Os", "Os", "Os", "Hf", "Hf", "Hf", "Os", "Os", "Os", "Hf", "Hf", "Hf", "Os", "Os", "Os", "Hf", "Hf", "Hf", "Os", "Os", "Os", "Hf", "Hf", "Hf", "Os", "Os", "Os", "Hf", "Hf", "Hf"], "cartesian_positions_angstrom": [[-4.724, -2.734, -15.672], [-1.58, 6.347, -15.65], [-3.149, 1.805, -15.612], [-5.255, -0.048, -14.814], [-0.488, 0.913, -14.82], [-3.705, 4.557, -14.815], [-5.827, 2.683, -13.885], [-2.573, -0.941, -13.885], [-1.061, 3.685, -13.884], [-1.576, 6.35, -12.935], [-4.722, -2.727, -12.918], [-4.766, 1.026, -12.069], [-1.651, 0.804, -12.071], [-3.022, 3.612, -12.066], [-4.72, -2.725, -10.663], [-0.147, -0.007, -10.622], [-6.222, 0.126, -10.622], [-3.07, 5.322, -10.622], [-4.67, 2.656, -10.52], [-3.113, 0.075, -10.518], [-1.656, 2.713, -10.519], [-4.693, -0.932, -9.893], [-6.285, -3.6, -9.895], [-4.752, 4.528, -9.894], [-6.388, 1.917, -9.856], [-1.614, -1.044, -9.854], [-1.436, 4.571, -9.854], [-3.146, 1.814, -9.63], [-6.291, -3.631, -7.95], [-4.719, 4.538, -7.95], [-4.716, -0.909, -7.95], [-6.309, 1.842, -7.924], [-1.586, -0.939, -7.922], [-1.539, 4.542, -7.922], [-3.145, 1.815, -7.767], [-4.718, -2.725, -7.327], [-0.021, 0.002, -7.318], [-6.277, 0.016, -7.318], [-3.137, 5.427, -7.317], [-3.148, -0.03, -7.281], [-1.546, 2.736, -7.281], [-4.742, 2.74, -7.282], [-4.719, -2.724, -5.456], [-6.286, 0.008, -5.448], [-3.148, -0.013, -5.422], [-4.73, 2.732, -5.423], [-0.01, 0.002, -5.448], [-1.562, 2.73, -5.422], [-3.143, 5.44, -5.448], [-6.286, -3.634, -4.744], [-1.567, 4.546, -4.745], [-4.724, -0.911, -4.744], [-6.299, 1.82, -4.745], [-1.572, -0.915, -4.745], [-3.146, 1.817, -4.75], [-4.72, 4.547, -4.744], [-6.291, -3.632, -2.798], [-1.573, 4.54, -2.798], [-4.718, -0.908, -2.798], [-6.291, 1.816, -2.798], [-1.573, -0.908, -2.798], [-3.145, 1.816, -2.798], [-4.718, 4.54, -2.798], [-4.718, -2.724, -2.226], [-6.291, 0.0, -2.226], [-3.145, 0.0, -2.226], [-4.718, 2.724, -2.226], [0.0, 0.0, -2.226], [-1.573, 2.724, -2.226], [-3.145, 5.448, -2.226], [-4.718, -2.724, -0.334], [-6.291, 0.0, -0.334], [-3.145, 0.0, -0.334], [-4.718, 2.724, -0.334], [0.0, 0.0, -0.334], [-1.573, 2.724, -0.334], [-3.145, 5.448, -0.334], [-6.291, -3.632, 0.334], [-1.573, 4.54, 0.334], [-4.718, -0.908, 0.334], [-6.291, 1.816, 0.334], [-1.573, -0.908, 0.334], [-3.145, 1.816, 0.334], [-4.718, 4.54, 0.334], [-6.291, -3.632, 2.3], [-1.573, 4.54, 2.3], [-4.718, -0.908, 2.3], [-6.291, 1.816, 2.3], [-1.573, -0.908, 2.3], [-3.145, 1.816, 2.3], [-4.718, 4.54, 2.3], [-4.718, -2.724, 2.872], [-6.291, 0.0, 2.872], [-3.145, 0.0, 2.872], [-4.718, 2.724, 2.872], [0.0, 0.0, 2.872], [-1.573, 2.724, 2.872], [-3.145, 5.448, 2.872], [-4.724, -2.722, 4.767], [-6.284, 0.01, 4.764], [-3.143, -0.009, 4.771], [-4.732, 2.723, 4.778], [-0.003, -0.003, 4.775], [-1.567, 2.718, 4.779], [-3.145, 5.462, 4.774], [-6.277, -3.645, 5.434], [-1.564, 4.55, 5.397], [-4.723, -0.907, 5.421], [-6.307, 1.813, 5.446], [-1.57, -0.895, 5.45], [-3.153, 1.808, 5.4], [-4.72, 4.55, 5.407], [-3.124, 5.438, 7.917], [-1.554, 4.55, 7.352], [-4.727, -0.908, 7.387], [-4.716, 4.557, 7.371], [-6.263, -3.651, 7.427], [-6.318, 1.808, 7.443], [-1.573, -0.885, 7.454], [-3.159, 1.8, 7.371], [-1.571, 2.73, 7.845], [-3.182, -0.007, 7.968], [-4.728, 2.738, 7.89], [-4.697, -2.703, 7.964], [-7.865, 2.727, 8.069], [-6.286, -0.019, 7.991], [-1.738, -1.067, 10.594], [-1.572, 2.756, 9.693], [-4.729, 2.767, 9.762], [-3.273, -0.042, 9.903], [-4.665, -2.646, 9.886], [-6.247, -0.061, 9.912], [-0.02, 0.025, 10.104], [-3.131, 1.855, 10.665], [-6.141, 1.745, 10.647], [-6.315, -3.396, 10.55], [-4.694, 4.562, 10.551], [-1.556, 4.502, 10.602], [-3.103, 5.395, 9.79], [-4.77, -0.96, 11.17], [-0.099, 0.122, 12.394], [-3.262, 3.86, 12.643], [-0.746, 2.824, 12.984], [-2.126, -1.657, 13.086], [-5.329, 2.098, 13.079], [-4.28, -3.388, 13.878], [-2.815, 1.047, 13.896], [-1.077, 5.559, 13.863], [-4.838, -0.748, 14.789], [-0.108, 0.193, 14.951], [-3.252, 3.804, 15.02], [-5.354, 1.984, 15.768], [-0.628, 2.904, 15.741], [-2.198, -1.64, 15.776], [-2.737, 1.083, 16.662], [-4.299, -3.451, 16.654], [-1.152, 5.62, 16.644], [-0.106, 0.181, 17.586], [-3.247, 3.809, 17.628], [-4.831, -0.733, 17.548], [-5.356, 1.987, 18.499], [-0.628, 2.903, 18.491], [-2.202, -1.637, 18.499], [-2.731, 1.077, 19.399], [-4.306, -3.448, 19.393], [-1.146, 5.629, 19.421], [-0.109, 0.191, 20.306], [-3.264, 3.801, 20.318], [-4.813, -0.737, 20.296], [-5.381, 1.982, 21.222], [-0.626, 2.938, 21.222], [-2.174, -1.658, 21.222]]}, "structure_relaxed_in_r2scan": {"lattice_angstrom": [[-1.573, 8.172, 0.0], [-6.291, -5.448, 0.0], [2.009, 3.827, 37.804]], "species": ["Os", "Os", "Os", "Hf", "Hf", "Hf", "Os", "Os", "Os", "Hf", "Hf", "Hf", "Hf", "Hf", "N", "N", "N", "N", "N", "N", "N", "Ga", "Ga", "Ga", "Ga", "Ga", "Ga", "Ga", "N", "N", "N", "N", "N", "N", "N", "Al", "Al", "Al", "Al", "Al", "Al", "Al", "N", "N", "N", "N", "N", "N", "N", "Ga", "Ga", "Ga", "Ga", "Ga", "Ga", "Ga", "N", "N", "N", "N", "N", "N", "N", "Al", "Al", "Al", "Al", "Al", "Al", "Al", "N", "N", "N", "N", "N", "N", "N", "Ga", "Ga", "Ga", "Ga", "Ga", "Ga", "Ga", "N", "N", "N", "N", "N", "N", "N", "Al", "Al", "Al", "Al", "Al", "Al", "Al", "N", "N", "N", "N", "N", "N", "N", "Ga", "Ga", "Ga", "Ga", "Ga", "Ga", "Ga", "Al", "N", "N", "N", "N", "N", "N", "N", "Al", "Al", "Al", "Al", "Al", "Al", "Ga", "N", "N", "N", "N", "N", "N", "Hf", "Ga", "Ga", "Ga", "Ga", "N", "Hf", "Hf", "Ga", "Os", "Os", "Os", "Hf", "Hf", "Hf", "Os", "Os", "Os", "Hf", "Hf", "Hf", "Os", "Os", "Os", "Hf", "Hf", "Hf", "Os", "Os", "Os", "Hf", "Hf", "Hf", "Os", "Os", "Os", "Hf", "Hf", "Hf"], "cartesian_positions_angstrom": [[-4.724, -2.733, -15.73], [-1.576, 6.345, -15.727], [-3.157, 1.812, -15.718], [-5.226, -0.04, -14.846], [-0.511, 0.924, -14.86], [-3.7, 4.529, -14.852], [-5.825, 2.667, -13.972], [-2.542, -0.944, -13.968], [-1.056, 3.688, -13.959], [-1.566, 6.346, -13.035], [-4.717, -2.729, -12.986], [-4.75, 1.108, -12.111], [-1.724, 0.78, -12.118], [-2.952, 3.561, -12.103], [-4.718, -2.725, -10.681], [-0.142, -0.003, -10.58], [-6.224, 0.127, -10.574], [-3.072, 5.326, -10.572], [-4.683, 2.671, -10.497], [-3.118, 0.056, -10.502], [-1.635, 2.72, -10.492], [-4.707, -0.931, -9.922], [-6.278, -3.611, -9.919], [-4.744, 4.541, -9.918], [-6.39, 1.912, -9.855], [-1.606, -1.04, -9.857], [-1.44, 4.579, -9.853], [-3.145, 1.814, -9.669], [-6.289, -3.627, -7.932], [-4.723, 4.54, -7.932], [-4.715, -0.912, -7.934], [-6.309, 1.842, -7.894], [-1.586, -0.935, -7.895], [-1.542, 4.543, -7.892], [-3.146, 1.815, -7.774], [-4.718, -2.724, -7.335], [-0.02, 0.006, -7.327], [-6.275, 0.015, -7.328], [-3.14, 5.428, -7.328], [-3.149, -0.027, -7.299], [-1.548, 2.734, -7.299], [-4.739, 2.74, -7.299], [-4.718, -2.724, -5.439], [-6.283, 0.007, -5.433], [-3.148, -0.011, -5.414], [-4.726, 2.732, -5.414], [-0.009, 0.003, -5.433], [-1.562, 2.727, -5.414], [-3.143, 5.438, -5.433], [-6.286, -3.634, -4.754], [-1.566, 4.544, -4.758], [-4.722, -0.911, -4.754], [-6.297, 1.82, -4.758], [-1.573, -0.916, -4.758], [-3.146, 1.816, -4.763], [-4.719, 4.545, -4.754], [-6.291, -3.632, -2.798], [-1.573, 4.54, -2.798], [-4.718, -0.908, -2.798], [-6.291, 1.816, -2.798], [-1.573, -0.908, -2.798], [-3.145, 1.816, -2.798], [-4.718, 4.54, -2.798], [-4.718, -2.724, -2.226], [-6.291, 0.0, -2.226], [-3.145, 0.0, -2.226], [-4.718, 2.724, -2.226], [0.0, 0.0, -2.226], [-1.573, 2.724, -2.226], [-3.145, 5.448, -2.226], [-4.718, -2.724, -0.334], [-6.291, 0.0, -0.334], [-3.145, 0.0, -0.334], [-4.718, 2.724, -0.334], [0.0, 0.0, -0.334], [-1.573, 2.724, -0.334], [-3.145, 5.448, -0.334], [-6.291, -3.632, 0.334], [-1.573, 4.54, 0.334], [-4.718, -0.908, 0.334], [-6.291, 1.816, 0.334], [-1.573, -0.908, 0.334], [-3.145, 1.816, 0.334], [-4.718, 4.54, 0.334], [-6.291, -3.632, 2.3], [-1.573, 4.54, 2.3], [-4.718, -0.908, 2.3], [-6.291, 1.816, 2.3], [-1.573, -0.908, 2.3], [-3.145, 1.816, 2.3], [-4.718, 4.54, 2.3], [-4.718, -2.724, 2.872], [-6.291, 0.0, 2.872], [-3.145, 0.0, 2.872], [-4.718, 2.724, 2.872], [0.0, 0.0, 2.872], [-1.573, 2.724, 2.872], [-3.145, 5.448, 2.872], [-4.722, -2.725, 4.758], [-6.282, 0.01, 4.754], [-3.14, -0.014, 4.76], [-4.73, 2.721, 4.766], [-0.001, -0.006, 4.767], [-1.564, 2.716, 4.767], [-3.143, 5.458, 4.763], [-6.275, -3.648, 5.442], [-1.561, 4.548, 5.404], [-4.721, -0.909, 5.426], [-6.306, 1.811, 5.456], [-1.567, -0.9, 5.459], [-3.151, 1.803, 5.403], [-4.718, 4.547, 5.415], [-3.122, 5.426, 7.938], [-1.55, 4.549, 7.341], [-4.726, -0.91, 7.373], [-4.715, 4.552, 7.364], [-6.262, -3.652, 7.413], [-6.315, 1.808, 7.432], [-1.569, -0.896, 7.442], [-3.154, 1.797, 7.349], [-1.571, 2.729, 7.854], [-3.177, -0.012, 7.98], [-4.721, 2.731, 7.906], [-4.696, -2.705, 7.98], [-7.866, 2.726, 8.086], [-6.282, -0.02, 8.011], [-1.742, -1.094, 10.604], [-1.579, 2.766, 9.681], [-4.706, 2.754, 9.758], [-3.251, -0.039, 9.882], [-4.665, -2.637, 9.881], [-6.242, -0.045, 9.912], [-0.024, 0.037, 10.09], [-3.109, 1.839, 10.672], [-6.138, 1.758, 10.654], [-6.316, -3.377, 10.549], [-4.718, 4.555, 10.589], [-1.528, 4.502, 10.648], [-3.098, 5.364, 9.797], [-4.772, -0.958, 11.186], [-0.127, 0.144, 12.355], [-3.309, 3.901, 12.622], [-0.757, 2.861, 12.921], [-2.176, -1.584, 13.054], [-5.384, 2.107, 13.053], [-4.312, -3.357, 13.797], [-2.86, 1.066, 13.841], [-1.11, 5.598, 13.811], [-4.872, -0.722, 14.773], [-0.14, 0.21, 14.92], [-3.285, 3.83, 14.978], [-5.395, 2.014, 15.733], [-0.647, 2.917, 15.691], [-2.226, -1.613, 15.738], [-2.756, 1.109, 16.628], [-4.327, -3.436, 16.609], [-1.184, 5.647, 16.608], [-0.125, 0.195, 17.561], [-3.262, 3.827, 17.589], [-4.852, -0.717, 17.49], [-5.366, 2.003, 18.457], [-0.64, 2.921, 18.442], [-2.214, -1.625, 18.456], [-2.741, 1.089, 19.354], [-4.31, -3.431, 19.346], [-1.149, 5.636, 19.386], [-0.104, 0.201, 20.265], [-3.258, 3.815, 20.277], [-4.814, -0.729, 20.247], [-5.359, 2.002, 21.176], [-0.618, 2.925, 21.173], [-2.188, -1.642, 21.176]]}}, {"contact_face": "(111)", "contact_strains_percent": [4.7, 4.7], "area_angstrom2": 60.0, "formula": "Al28Ga34Hf24N62Os20", "electron_barrier_eV": 1.24, "hole_barrier_eV": 2.94, "interface_energy_J_per_m2": 1.83, "rough_electron_barrier_at_the_opposite_face_eV": 1.65, "k_mesh": [4, 4, 1], "largest_force_eV_per_angstrom": 0.098, "relaxation_settled": true, "thickest_mixed_layer_angstrom": 1.8, "contact_atoms": 44, "contact_atoms_over_3.6_angstrom_from_the_semiconductors": 29, "structure_from_the_learned_potential": {"lattice_angstrom": [[-1.573, 8.172, 0.0], [-6.291, -5.448, 0.0], [-0.395, 2.272, 37.02]], "species": ["Os", "Os", "Os", "Hf", "Hf", "Hf", "Os", "Os", "Hf", "Hf", "Hf", "N", "N", "N", "N", "N", "N", "N", "Ga", "Ga", "Ga", "Ga", "Ga", "Ga", "Ga", "N", "N", "N", "N", "N", "N", "N", "Al", "Al", "Al", "Al", "Al", "Al", "Al", "N", "N", "N", "N", "N", "N", "N", "Ga", "Ga", "Ga", "Ga", "Ga", "Ga", "Ga", "N", "N", "N", "N", "N", "N", "N", "Al", "Al", "Al", "Al", "Al", "Al", "Al", "N", "N", "N", "N", "N", "N", "N", "Ga", "Ga", "Ga", "Ga", "Ga", "Ga", "Ga", "N", "N", "N", "N", "N", "N", "N", "Al", "Al", "Al", "Al", "Al", "Al", "Al", "N", "N", "N", "N", "N", "N", "N", "Ga", "Ga", "Ga", "Ga", "Ga", "Ga", "Ga", "Al", "N", "Al", "N", "N", "N", "N", "N", "Al", "Al", "Al", "Al", "Al", "N", "N", "Ga", "Ga", "N", "N", "N", "N", "Hf", "Ga", "Ga", "Ga", "N", "Hf", "Hf", "Ga", "Os", "Os", "Os", "Hf", "Hf", "Hf", "Os", "Os", "Os", "Hf", "Hf", "Hf", "Os", "Os", "Os", "Hf", "Hf", "Hf", "Os", "Os", "Os", "Hf", "Hf", "Hf", "Os", "Os", "Os", "Hf", "Hf", "Hf"], "cartesian_positions_angstrom": [[-2.581, 0.878, -14.961], [-4.242, -3.666, -14.961], [-7.343, 0.042, -14.961], [-5.212, 1.734, -14.163], [-2.185, -1.814, -14.151], [-6.772, -2.662, -14.163], [-3.15, 3.624, -13.45], [-6.299, -5.455, -13.129], [-5.639, 4.012, -12.166], [-2.249, 1.288, -12.166], [-1.562, 5.582, -12.17], [-1.572, 8.171, -10.734], [-3.154, 0.101, -10.606], [-4.629, -2.771, -10.61], [-6.378, -0.058, -10.605], [-1.633, 2.615, -10.498], [-3.024, 5.452, -10.5], [-4.785, 2.826, -10.498], [-4.719, -0.91, -10.061], [-6.262, -3.648, -9.917], [-1.574, -0.872, -9.917], [-6.323, 1.795, -9.914], [-1.556, 4.393, -9.716], [-4.602, 4.63, -9.72], [-3.284, 1.87, -9.714], [-4.718, -0.909, -8.013], [-6.28, -3.64, -7.948], [-1.571, -0.895, -7.948], [-6.303, 1.81, -7.947], [-1.563, 4.508, -7.831], [-4.696, 4.564, -7.834], [-3.177, 1.823, -7.83], [-4.729, -2.698, -7.336], [-6.262, -0.005, -7.335], [-3.163, -0.024, -7.335], [-0.001, -0.0, -7.332], [-3.122, 5.474, -7.276], [-1.562, 2.69, -7.275], [-4.753, 2.732, -7.275], [-4.726, -2.715, -5.451], [-6.282, 0.002, -5.45], [-3.151, -0.01, -5.45], [-4.733, 2.728, -5.413], [-0.001, 0.001, -5.45], [-1.57, 2.712, -5.413], [-3.137, 5.458, -5.414], [-6.283, -3.636, -4.749], [-1.563, 4.539, -4.752], [-4.719, -0.907, -4.751], [-6.3, 1.812, -4.749], [-1.574, -0.897, -4.749], [-3.154, 1.808, -4.752], [-4.723, 4.551, -4.752], [-6.291, -3.632, -2.798], [-1.573, 4.54, -2.798], [-4.718, -0.908, -2.798], [-6.291, 1.816, -2.798], [-1.573, -0.908, -2.798], [-3.145, 1.816, -2.798], [-4.718, 4.54, -2.798], [-4.718, -2.724, -2.226], [-6.291, 0.0, -2.226], [-3.145, 0.0, -2.226], [-4.718, 2.724, -2.226], [0.0, 0.0, -2.226], [-1.573, 2.724, -2.226], [-3.145, 5.448, -2.226], [-4.718, -2.724, -0.334], [-6.291, 0.0, -0.334], [-3.145, 0.0, -0.334], [-4.718, 2.724, -0.334], [0.0, 0.0, -0.334], [-1.573, 2.724, -0.334], [-3.145, 5.448, -0.334], [-6.291, -3.632, 0.334], [-1.573, 4.54, 0.334], [-4.718, -0.908, 0.334], [-6.291, 1.816, 0.334], [-1.573, -0.908, 0.334], [-3.145, 1.816, 0.334], [-4.718, 4.54, 0.334], [-6.291, -3.632, 2.3], [-1.573, 4.54, 2.3], [-4.718, -0.908, 2.3], [-6.291, 1.816, 2.3], [-1.573, -0.908, 2.3], [-3.145, 1.816, 2.3], [-4.718, 4.54, 2.3], [-4.718, -2.724, 2.872], [-6.291, 0.0, 2.872], [-3.145, 0.0, 2.872], [-4.718, 2.724, 2.872], [0.0, 0.0, 2.872], [-1.573, 2.724, 2.872], [-3.145, 5.448, 2.872], [-4.735, -2.716, 4.774], [-6.284, 0.0, 4.774], [-3.153, 0.003, 4.781], [-4.726, 2.716, 4.769], [0.014, 0.007, 4.779], [-1.571, 2.721, 4.776], [-3.142, 5.446, 4.773], [-6.295, -3.63, 5.451], [-1.558, 4.536, 5.41], [-4.723, -0.909, 5.446], [-6.288, 1.805, 5.444], [-1.566, -0.896, 5.389], [-3.148, 1.827, 5.424], [-4.736, 4.537, 5.379], [-3.144, 5.455, 7.802], [-1.562, 4.549, 7.389], [-6.301, -0.026, 8.034], [-1.556, -0.899, 7.36], [-3.152, 1.835, 7.4], [-6.306, -3.628, 7.451], [-4.74, 4.535, 7.337], [-6.283, 1.787, 7.433], [0.013, -0.016, 7.968], [-4.731, 2.738, 7.955], [-1.598, 2.756, 7.996], [-3.119, 0.015, 7.915], [-4.714, -2.747, 7.993], [-4.718, -0.918, 7.449], [-1.525, 8.102, 9.864], [-4.127, 4.861, 10.074], [-6.237, 1.761, 10.681], [-1.648, 2.835, 9.9], [-3.022, 0.035, 9.789], [-4.712, 2.878, 9.865], [-4.598, -2.817, 9.922], [-4.519, -0.925, 10.77], [-6.415, -3.682, 10.574], [-1.456, -0.964, 10.633], [-3.235, 1.894, 10.586], [-6.296, -0.099, 9.982], [-1.378, 4.386, 11.341], [-5.673, 4.114, 12.136], [-2.491, 0.488, 12.589], [-3.653, 5.874, 12.756], [-4.989, 1.388, 12.992], [-0.374, 2.34, 13.04], [-1.421, 7.632, 13.756], [-4.668, -1.326, 13.867], [-3.002, 3.159, 13.855], [-0.954, 5.007, 14.72], [-5.624, 4.088, 14.775], [-2.472, 0.435, 14.956], [-3.526, 5.901, 15.652], [-0.387, 2.252, 15.721], [-5.134, 1.355, 15.68], [-1.436, 7.714, 16.552], [-4.594, -1.364, 16.59], [-3.02, 3.164, 16.584], [-5.625, 4.083, 17.482], [-2.494, 0.438, 17.552], [-0.933, 4.998, 17.462], [-3.54, 5.89, 18.373], [-0.392, 2.266, 18.426], [-5.12, 1.356, 18.442], [-1.429, 7.714, 19.313], [-4.609, -1.366, 19.317], [-3.02, 3.172, 19.317], [-5.63, 4.07, 20.24], [-2.511, 0.444, 20.265], [-0.921, 5.002, 20.241], [-3.546, 5.9, 21.081], [-0.401, 2.266, 21.126], [-5.118, 1.357, 21.161]]}, "structure_relaxed_in_r2scan": {"lattice_angstrom": [[-1.573, 8.172, 0.0], [-6.291, -5.448, 0.0], [-0.405, 2.21, 36.971]], "species": ["Os", "Os", "Os", "Hf", "Hf", "Hf", "Os", "Os", "Hf", "Hf", "Hf", "N", "N", "N", "N", "N", "N", "N", "Ga", "Ga", "Ga", "Ga", "Ga", "Ga", "Ga", "N", "N", "N", "N", "N", "N", "N", "Al", "Al", "Al", "Al", "Al", "Al", "Al", "N", "N", "N", "N", "N", "N", "N", "Ga", "Ga", "Ga", "Ga", "Ga", "Ga", "Ga", "N", "N", "N", "N", "N", "N", "N", "Al", "Al", "Al", "Al", "Al", "Al", "Al", "N", "N", "N", "N", "N", "N", "N", "Ga", "Ga", "Ga", "Ga", "Ga", "Ga", "Ga", "N", "N", "N", "N", "N", "N", "N", "Al", "Al", "Al", "Al", "Al", "Al", "Al", "N", "N", "N", "N", "N", "N", "N", "Ga", "Ga", "Ga", "Ga", "Ga", "Ga", "Ga", "Al", "N", "Al", "N", "N", "N", "N", "N", "Al", "Al", "Al", "Al", "Al", "N", "N", "Ga", "Ga", "N", "N", "N", "N", "Hf", "Ga", "Ga", "Ga", "N", "Hf", "Hf", "Ga", "Os", "Os", "Os", "Hf", "Hf", "Hf", "Os", "Os", "Os", "Hf", "Hf", "Hf", "Os", "Os", "Os", "Hf", "Hf", "Hf", "Os", "Os", "Os", "Hf", "Hf", "Hf", "Os", "Os", "Os", "Hf", "Hf", "Hf"], "cartesian_positions_angstrom": [[-2.612, 0.876, -14.974], [-4.232, -3.646, -14.978], [-7.337, 0.017, -14.982], [-5.217, 1.698, -14.15], [-2.221, -1.797, -14.133], [-6.746, -2.654, -14.154], [-3.15, 3.623, -13.45], [-6.295, -5.461, -13.244], [-5.662, 3.986, -12.189], [-2.201, 1.267, -12.191], [-1.585, 5.621, -12.182], [-1.573, 8.173, -10.612], [-3.143, 0.096, -10.596], [-4.635, -2.777, -10.597], [-6.377, -0.048, -10.597], [-1.626, 2.609, -10.471], [-3.019, 5.46, -10.464], [-4.791, 2.828, -10.468], [-4.719, -0.91, -10.097], [-6.258, -3.645, -9.897], [-1.577, -0.872, -9.896], [-6.319, 1.794, -9.898], [-1.551, 4.397, -9.734], [-4.608, 4.628, -9.737], [-3.277, 1.869, -9.739], [-4.716, -0.907, -7.997], [-6.276, -3.638, -7.905], [-1.574, -0.894, -7.906], [-6.303, 1.806, -7.906], [-1.562, 4.512, -7.825], [-4.7, 4.564, -7.826], [-3.174, 1.821, -7.828], [-4.725, -2.694, -7.34], [-6.261, -0.01, -7.34], [-3.166, -0.02, -7.34], [0.0, -0.0, -7.328], [-3.124, 5.471, -7.288], [-1.563, 2.693, -7.289], [-4.749, 2.731, -7.29], [-4.722, -2.716, -5.434], [-6.281, -0.001, -5.434], [-3.151, -0.007, -5.434], [-4.73, 2.729, -5.406], [0.001, -0.0, -5.427], [-1.572, 2.711, -5.405], [-3.135, 5.455, -5.404], [-6.283, -3.635, -4.76], [-1.563, 4.536, -4.763], [-4.718, -0.908, -4.759], [-6.297, 1.811, -4.76], [-1.574, -0.9, -4.76], [-3.154, 1.81, -4.763], [-4.72, 4.55, -4.763], [-6.291, -3.632, -2.798], [-1.573, 4.54, -2.798], [-4.718, -0.908, -2.798], [-6.291, 1.816, -2.798], [-1.573, -0.908, -2.798], [-3.145, 1.816, -2.798], [-4.718, 4.54, -2.798], [-4.718, -2.724, -2.226], [-6.291, 0.0, -2.226], [-3.145, 0.0, -2.226], [-4.718, 2.724, -2.226], [0.0, 0.0, -2.226], [-1.573, 2.724, -2.226], [-3.145, 5.448, -2.226], [-4.718, -2.724, -0.334], [-6.291, 0.0, -0.334], [-3.145, 0.0, -0.334], [-4.718, 2.724, -0.334], [0.0, 0.0, -0.334], [-1.573, 2.724, -0.334], [-3.145, 5.448, -0.334], [-6.291, -3.632, 0.334], [-1.573, 4.54, 0.334], [-4.718, -0.908, 0.334], [-6.291, 1.816, 0.334], [-1.573, -0.908, 0.334], [-3.145, 1.816, 0.334], [-4.718, 4.54, 0.334], [-6.291, -3.632, 2.3], [-1.573, 4.54, 2.3], [-4.718, -0.908, 2.3], [-6.291, 1.816, 2.3], [-1.573, -0.908, 2.3], [-3.145, 1.816, 2.3], [-4.718, 4.54, 2.3], [-4.718, -2.724, 2.872], [-6.291, 0.0, 2.872], [-3.145, 0.0, 2.872], [-4.718, 2.724, 2.872], [0.0, 0.0, 2.872], [-1.573, 2.724, 2.872], [-3.145, 5.448, 2.872], [-4.737, -2.715, 4.765], [-6.282, -0.003, 4.769], [-3.152, 0.005, 4.774], [-4.722, 2.712, 4.758], [0.015, 0.009, 4.774], [-1.571, 2.721, 4.769], [-3.142, 5.446, 4.762], [-6.297, -3.626, 5.461], [-1.56, 4.536, 5.418], [-4.718, -0.911, 5.457], [-6.284, 1.804, 5.446], [-1.567, -0.897, 5.395], [-3.146, 1.828, 5.438], [-4.738, 4.534, 5.377], [-3.161, 5.452, 7.809], [-1.568, 4.555, 7.38], [-6.298, -0.027, 8.04], [-1.56, -0.898, 7.35], [-3.148, 1.842, 7.401], [-6.311, -3.626, 7.446], [-4.745, 4.53, 7.309], [-6.275, 1.789, 7.416], [0.015, -0.022, 7.968], [-4.727, 2.745, 7.976], [-1.6, 2.768, 8.035], [-3.112, 0.024, 7.942], [-4.707, -2.757, 8.007], [-4.708, -0.921, 7.443], [-1.524, 8.078, 9.839], [-4.066, 4.853, 10.087], [-6.242, 1.719, 10.679], [-1.65, 2.863, 9.925], [-3.002, 0.053, 9.81], [-4.704, 2.912, 9.87], [-4.583, -2.854, 9.913], [-4.51, -0.94, 10.723], [-6.44, -3.707, 10.568], [-1.426, -1.006, 10.642], [-3.25, 1.929, 10.67], [-6.282, -0.104, 9.95], [-1.292, 4.379, 11.45], [-5.673, 4.077, 12.053], [-2.452, 0.448, 12.556], [-3.626, 5.785, 12.697], [-4.995, 1.308, 12.924], [-0.357, 2.24, 12.999], [-1.4, 7.559, 13.689], [-4.652, -1.389, 13.799], [-3.003, 3.07, 13.785], [-0.943, 4.925, 14.651], [-5.621, 3.997, 14.703], [-2.469, 0.36, 14.898], [-3.524, 5.802, 15.584], [-0.375, 2.186, 15.664], [-5.129, 1.286, 15.629], [-1.434, 7.635, 16.476], [-4.582, -1.442, 16.524], [-3.015, 3.094, 16.518], [-5.63, 4.004, 17.43], [-2.5, 0.371, 17.498], [-0.92, 4.921, 17.398], [-3.541, 5.818, 18.289], [-0.392, 2.197, 18.345], [-5.124, 1.285, 18.367], [-1.448, 7.639, 19.254], [-4.609, -1.438, 19.267], [-3.022, 3.111, 19.266], [-5.65, 3.991, 20.161], [-2.531, 0.392, 20.192], [-0.92, 4.939, 20.157], [-3.558, 5.832, 21.026], [-0.412, 2.2, 21.071], [-5.135, 1.291, 21.122]]}}, {"contact_face": "(110)", "contact_strains_percent": [6.0, -5.0], "area_angstrom2": 60.0, "formula": "Al28Ga36Hf24N65Os19", "electron_barrier_eV": 1.76, "hole_barrier_eV": 2.42, "interface_energy_J_per_m2": 1.69, "rough_electron_barrier_at_the_opposite_face_eV": 1.12, "k_mesh": [6, 2, 1], "largest_force_eV_per_angstrom": 0.057, "relaxation_settled": true, "thickest_mixed_layer_angstrom": 1.0, "contact_atoms": 43, "contact_atoms_over_3.6_angstrom_from_the_semiconductors": 23, "structure_from_the_learned_potential": {"lattice_angstrom": [[0.0, 5.448, 0.0], [-11.009, -2.724, 0.0], [2.969, 2.73, 36.971]], "species": ["Hf", "Os", "Hf", "Hf", "Os", "Hf", "Os", "Os", "N", "Os", "Hf", "Hf", "Hf", "Hf", "N", "N", "N", "N", "N", "N", "N", "Ga", "Ga", "Ga", "Ga", "Ga", "Ga", "Ga", "N", "N", "N", "N", "N", "N", "N", "Al", "Al", "Al", "Al", "Al", "Al", "Al", "N", "N", "N", "N", "N", "N", "N", "Ga", "Ga", "Ga", "Ga", "Ga", "Ga", "Ga", "N", "N", "N", "N", "N", "N", "N", "Al", "Al", "Al", "Al", "Al", "Al", "Al", "N", "N", "N", "N", "N", "N", "N", "Ga", "Ga", "Ga", "Ga", "Ga", "Ga", "Ga", "N", "N", "N", "N", "N", "N", "N", "Al", "Al", "Al", "Al", "Al", "Al", "Al", "N", "N", "N", "N", "N", "N", "N", "Ga", "Ga", "Ga", "Ga", "Ga", "Ga", "Ga", "Al", "Al", "N", "N", "N", "N", "N", "Al", "Al", "N", "N", "Al", "Al", "Al", "N", "Ga", "N", "Ga", "N", "N", "Ga", "N", "Ga", "Ga", "N", "Ga", "N", "Ga", "Hf", "Hf", "Hf", "Os", "Hf", "Ga", "Os", "N", "Os", "Hf", "Os", "Hf", "Os", "Hf", "Hf", "Os", "Hf", "Hf", "Hf", "Hf", "Os", "Os", "Os", "Os", "Hf", "Hf", "Hf", "Hf", "Os", "Os", "Os", "Os"], "cartesian_positions_angstrom": [[-0.898, 2.387, -14.742], [-3.568, 3.011, -14.801], [-9.185, 1.732, -14.735], [-6.35, -1.525, -14.686], [-9.116, -0.966, -14.734], [-3.715, 0.331, -14.663], [-6.454, 1.145, -14.745], [-0.945, 5.106, -14.523], [-4.383, 4.125, -13.23], [-7.824, 2.789, -12.614], [-5.161, 2.302, -12.5], [-10.454, -1.969, -12.462], [-2.418, 4.098, -12.319], [-7.825, 0.114, -12.267], [-1.588, 2.828, -10.657], [-3.098, -0.062, -10.64], [-9.386, -0.05, -10.651], [-6.377, -0.008, -10.605], [-0.018, 0.059, -10.531], [-4.722, 2.663, -10.49], [-7.869, 2.692, -10.474], [-4.754, -0.896, -9.959], [-3.091, 1.772, -9.934], [-9.457, 1.785, -9.905], [-0.022, 1.924, -9.862], [-6.329, 1.764, -9.789], [-1.535, 4.594, -9.744], [-7.88, -0.99, -9.731], [-4.723, -0.901, -7.971], [-3.125, 1.806, -7.964], [-9.444, 1.807, -7.933], [-0.002, 1.839, -7.929], [-6.295, 1.801, -7.875], [-1.566, 4.548, -7.858], [-7.87, -0.92, -7.841], [-4.704, 2.729, -7.355], [-3.166, 0.007, -7.323], [-10.993, -2.71, -7.308], [-1.582, 2.717, -7.303], [-9.445, 0.012, -7.293], [-6.275, -0.014, -7.292], [-7.872, 2.699, -7.282], [-9.443, 0.004, -5.426], [-6.286, -0.006, -5.425], [-7.868, 2.717, -5.418], [-3.153, 0.003, -5.446], [-4.712, 2.726, -5.464], [0.003, 0.008, -5.437], [-1.577, 2.723, -5.434], [-11.013, -0.904, -4.744], [-7.864, -0.908, -4.748], [-9.441, 1.818, -4.74], [-4.714, -0.915, -4.75], [-6.281, 1.816, -4.754], [-1.576, 4.546, -4.757], [-3.151, 1.817, -4.753], [-11.009, -0.908, -2.798], [-7.864, -0.908, -2.798], [-9.436, 1.816, -2.798], [-4.718, -0.908, -2.798], [-6.291, 1.816, -2.798], [-1.573, 4.54, -2.798], [-3.145, 1.816, -2.798], [-9.436, 0.0, -2.226], [-6.291, 0.0, -2.226], [-7.864, 2.724, -2.226], [-3.145, 0.0, -2.226], [-4.718, 2.724, -2.226], [0.0, 0.0, -2.226], [-1.573, 2.724, -2.226], [-9.436, 0.0, -0.334], [-6.291, 0.0, -0.334], [-7.864, 2.724, -0.334], [-3.145, 0.0, -0.334], [-4.718, 2.724, -0.334], [0.0, 0.0, -0.334], [-1.573, 2.724, -0.334], [-11.009, -0.908, 0.334], [-7.864, -0.908, 0.334], [-9.436, 1.816, 0.334], [-4.718, -0.908, 0.334], [-6.291, 1.816, 0.334], [-1.573, 4.54, 0.334], [-3.145, 1.816, 0.334], [-11.009, -0.908, 2.3], [-7.864, -0.908, 2.3], [-9.436, 1.816, 2.3], [-4.718, -0.908, 2.3], [-6.291, 1.816, 2.3], [-1.573, 4.54, 2.3], [-3.145, 1.816, 2.3], [-9.436, 0.0, 2.872], [-6.291, 0.0, 2.872], [-7.864, 2.724, 2.872], [-3.145, 0.0, 2.872], [-4.718, 2.724, 2.872], [0.0, 0.0, 2.872], [-1.573, 2.724, 2.872], [-9.431, -0.007, 4.766], [-6.289, 0.006, 4.782], [-7.855, 2.72, 4.772], [-3.15, 0.009, 4.77], [-4.722, 2.726, 4.793], [-0.002, -0.005, 4.767], [-1.582, 2.729, 4.761], [-11.019, -0.904, 5.4], [-7.858, -0.915, 5.421], [-9.432, 1.811, 5.406], [-4.713, -0.896, 5.43], [-6.294, 1.816, 5.445], [-1.583, 4.541, 5.418], [-3.138, 1.82, 5.436], [-1.54, 2.753, 7.98], [-7.905, 2.72, 7.986], [-0.014, 1.817, 7.348], [-7.858, -0.935, 7.397], [-1.592, 4.552, 7.386], [-4.707, -0.88, 7.413], [-9.429, 1.799, 7.372], [-9.449, -0.03, 7.908], [-0.001, 0.0, 7.883], [-3.128, 1.837, 7.422], [-6.299, 1.811, 7.477], [-6.301, -0.039, 7.973], [-4.698, 2.756, 7.934], [-3.133, 0.029, 7.99], [-9.473, -0.107, 9.77], [-9.548, 1.64, 10.502], [0.033, -0.036, 9.739], [-3.108, 1.958, 10.537], [-4.72, 2.795, 9.84], [-3.124, 0.084, 9.933], [-6.278, 1.81, 10.244], [-6.32, -0.046, 9.922], [-4.672, -0.863, 10.638], [-10.975, -1.044, 10.598], [-7.927, 2.681, 9.984], [-7.976, -0.894, 10.7], [-1.506, 2.796, 9.9], [-1.505, 4.651, 10.591], [-8.679, 2.515, 13.073], [-0.583, 3.187, 13.023], [-3.14, 0.484, 12.96], [-8.866, -0.205, 13.103], [-6.191, -0.902, 13.147], [-3.469, 3.172, 12.882], [-0.429, 0.459, 13.0], [-6.656, 2.612, 13.858], [-4.756, -0.074, 15.308], [-7.501, 0.822, 15.282], [-2.094, 1.96, 15.222], [-4.879, 2.608, 15.181], [-10.226, 1.48, 15.301], [-10.299, -1.254, 15.341], [-1.965, 4.689, 15.364], [-7.609, 3.589, 15.462], [-6.152, -0.972, 17.626], [-3.413, 1.039, 17.609], [-8.932, 2.452, 17.652], [-0.643, 3.098, 17.661], [-6.157, 1.757, 17.61], [-3.417, 3.743, 17.603], [-8.905, -0.252, 17.651], [-0.679, 0.372, 17.622], [-4.79, 2.78, 19.93], [-2.051, 4.815, 19.944], [-7.546, 0.726, 19.916], [-10.296, -1.315, 19.947], [-4.792, 0.064, 19.925], [-2.022, 2.094, 19.951], [-7.572, 3.449, 19.955], [-10.299, 1.385, 19.965]]}, "structure_relaxed_in_r2scan": {"lattice_angstrom": [[0.0, 5.448, 0.0], [-11.009, -2.724, 0.0], [3.108, 2.57, 36.998]], "species": ["Hf", "Os", "Hf", "Hf", "Os", "Hf", "Os", "Os", "N", "Os", "Hf", "Hf", "Hf", "Hf", "N", "N", "N", "N", "N", "N", "N", "Ga", "Ga", "Ga", "Ga", "Ga", "Ga", "Ga", "N", "N", "N", "N", "N", "N", "N", "Al", "Al", "Al", "Al", "Al", "Al", "Al", "N", "N", "N", "N", "N", "N", "N", "Ga", "Ga", "Ga", "Ga", "Ga", "Ga", "Ga", "N", "N", "N", "N", "N", "N", "N", "Al", "Al", "Al", "Al", "Al", "Al", "Al", "N", "N", "N", "N", "N", "N", "N", "Ga", "Ga", "Ga", "Ga", "Ga", "Ga", "Ga", "N", "N", "N", "N", "N", "N", "N", "Al", "Al", "Al", "Al", "Al", "Al", "Al", "N", "N", "N", "N", "N", "N", "N", "Ga", "Ga", "Ga", "Ga", "Ga", "Ga", "Ga", "Al", "Al", "N", "N", "N", "N", "N", "Al", "Al", "N", "N", "Al", "Al", "Al", "N", "Ga", "N", "Ga", "N", "N", "Ga", "N", "Ga", "Ga", "N", "Ga", "N", "Ga", "Hf", "Hf", "Hf", "Os", "Hf", "Ga", "Os", "N", "Os", "Hf", "Os", "Hf", "Os", "Hf", "Hf", "Os", "Hf", "Hf", "Hf", "Hf", "Os", "Os", "Os", "Os", "Hf", "Hf", "Hf", "Hf", "Os", "Os", "Os", "Os"], "cartesian_positions_angstrom": [[-0.894, 2.39, -14.704], [-3.56, 3.033, -14.816], [-9.172, 1.682, -14.731], [-6.364, -1.498, -14.686], [-9.148, -0.991, -14.768], [-3.717, 0.375, -14.66], [-6.417, 1.161, -14.79], [-0.917, 5.11, -14.587], [-4.324, 4.154, -13.191], [-7.804, 2.791, -12.598], [-5.161, 2.358, -12.512], [-10.403, -2.074, -12.508], [-2.398, 4.148, -12.347], [-7.816, 0.102, -12.286], [-1.593, 2.842, -10.648], [-3.096, -0.06, -10.61], [-9.363, -0.04, -10.592], [-6.382, -0.01, -10.548], [-0.015, 0.054, -10.538], [-4.734, 2.661, -10.475], [-7.864, 2.704, -10.414], [-4.753, -0.899, -9.97], [-3.092, 1.781, -9.959], [-9.451, 1.787, -9.901], [-0.016, 1.92, -9.91], [-6.327, 1.764, -9.786], [-1.535, 4.59, -9.75], [-7.877, -0.98, -9.717], [-4.722, -0.904, -7.948], [-3.125, 1.809, -7.951], [-9.447, 1.809, -7.9], [-0.004, 1.836, -7.932], [-6.291, 1.801, -7.844], [-1.567, 4.548, -7.849], [-7.87, -0.916, -7.807], [-4.702, 2.727, -7.358], [-3.165, 0.008, -7.335], [-10.994, -2.706, -7.317], [-1.578, 2.715, -7.32], [-9.451, 0.011, -7.3], [-6.274, -0.013, -7.293], [-7.871, 2.7, -7.287], [-9.444, 0.001, -5.414], [-6.284, -0.008, -5.408], [-7.866, 2.715, -5.404], [-3.15, 0.003, -5.438], [-4.708, 2.726, -5.448], [0.002, 0.01, -5.427], [-1.575, 2.723, -5.43], [-11.014, -0.905, -4.75], [-7.865, -0.91, -4.756], [-9.442, 1.816, -4.749], [-4.712, -0.915, -4.757], [-6.28, 1.815, -4.762], [-1.576, 4.544, -4.767], [-3.148, 1.816, -4.761], [-11.009, -0.908, -2.798], [-7.864, -0.908, -2.798], [-9.436, 1.816, -2.798], [-4.718, -0.908, -2.798], [-6.291, 1.816, -2.798], [-1.573, 4.54, -2.798], [-3.145, 1.816, -2.798], [-9.436, 0.0, -2.226], [-6.291, 0.0, -2.226], [-7.864, 2.724, -2.226], [-3.145, 0.0, -2.226], [-4.718, 2.724, -2.226], [0.0, 0.0, -2.226], [-1.573, 2.724, -2.226], [-9.436, 0.0, -0.334], [-6.291, 0.0, -0.334], [-7.864, 2.724, -0.334], [-3.145, 0.0, -0.334], [-4.718, 2.724, -0.334], [0.0, 0.0, -0.334], [-1.573, 2.724, -0.334], [-11.009, -0.908, 0.334], [-7.864, -0.908, 0.334], [-9.436, 1.816, 0.334], [-4.718, -0.908, 0.334], [-6.291, 1.816, 0.334], [-1.573, 4.54, 0.334], [-3.145, 1.816, 0.334], [-11.009, -0.908, 2.3], [-7.864, -0.908, 2.3], [-9.436, 1.816, 2.3], [-4.718, -0.908, 2.3], [-6.291, 1.816, 2.3], [-1.573, 4.54, 2.3], [-3.145, 1.816, 2.3], [-9.436, 0.0, 2.872], [-6.291, 0.0, 2.872], [-7.864, 2.724, 2.872], [-3.145, 0.0, 2.872], [-4.718, 2.724, 2.872], [0.0, 0.0, 2.872], [-1.573, 2.724, 2.872], [-9.435, -0.001, 4.754], [-6.297, 0.012, 4.775], [-7.86, 2.726, 4.763], [-3.16, 0.016, 4.758], [-4.729, 2.733, 4.781], [-0.008, 0.001, 4.757], [-1.589, 2.731, 4.749], [-11.023, -0.895, 5.406], [-7.869, -0.909, 5.434], [-9.437, 1.816, 5.414], [-4.721, -0.892, 5.441], [-6.301, 1.823, 5.46], [-1.594, 4.545, 5.416], [-3.148, 1.826, 5.445], [-1.56, 2.763, 7.99], [-7.927, 2.734, 8.004], [-0.023, 1.835, 7.34], [-7.876, -0.919, 7.395], [-1.609, 4.556, 7.356], [-4.718, -0.876, 7.407], [-9.445, 1.81, 7.36], [-9.464, -0.011, 7.951], [-0.025, 0.011, 7.876], [-3.146, 1.844, 7.411], [-6.31, 1.824, 7.462], [-6.312, -0.03, 7.995], [-4.706, 2.764, 7.969], [-3.14, 0.034, 8.008], [-9.485, -0.071, 9.808], [-9.608, 1.7, 10.54], [-0.012, -0.02, 9.699], [-3.114, 1.951, 10.585], [-4.726, 2.796, 9.872], [-3.121, 0.073, 9.92], [-6.308, 1.827, 10.232], [-6.322, -0.028, 9.912], [-4.669, -0.835, 10.68], [-11.014, -1.049, 10.589], [-7.948, 2.709, 9.96], [-7.972, -0.873, 10.739], [-1.536, 2.798, 9.886], [-1.509, 4.639, 10.631], [-8.623, 2.308, 13.121], [-0.402, 3.109, 13.035], [-3.06, 0.559, 13.032], [-8.732, -0.378, 13.194], [-6.099, -1.152, 13.17], [-3.358, 3.232, 13.04], [-0.332, 0.359, 12.989], [-6.592, 2.414, 13.963], [-4.609, -0.245, 15.299], [-7.348, 0.675, 15.295], [-1.899, 1.915, 15.27], [-4.762, 2.418, 15.209], [-10.134, 1.321, 15.361], [-10.162, -1.408, 15.371], [-1.831, 4.624, 15.375], [-7.501, 3.445, 15.54], [-6.016, -1.127, 17.644], [-3.285, 0.917, 17.632], [-8.794, 2.289, 17.686], [-0.521, 2.967, 17.693], [-6.03, 1.596, 17.651], [-3.266, 3.628, 17.618], [-8.798, -0.41, 17.703], [-0.538, 0.245, 17.66], [-4.65, 2.631, 19.938], [-1.918, 4.696, 19.973], [-7.417, 0.551, 19.962], [-10.162, -1.451, 19.991], [-4.652, -0.081, 19.931], [-1.898, 1.97, 19.95], [-7.431, 3.279, 19.975], [-10.167, 1.252, 19.995]]}}], "notes_on_the_results": {"notes": ["in 2 of its 3 cells the two crystals have mixed, so the interface isn't abrupt: the barrier there is that of the mixed layer found, and not of the contact's own crystal and face, and the interface energy includes the heat of that reaction, as far as this thin cell and short search let it go", "the search could add or remove atoms at the chemical potentials given, as if from a reservoir, and the interface energy includes what that gained; had the two crystals been their only source, with pure elements left over or the alloy's proportions shifted, the same cells would give 2.22 J/m², or less if those elements reacted in turn"]}, "run_times": ["structure search with the learned potential PET-MAD, 3 runs (168 to 172 atoms): 716 to 802 s each on 16 vCPUs (AMD EPYC, Intel Xeon).", "r²SCAN relaxation in our DFT code, 3 runs (168 to 172 atoms): 293 to 1,173 s each on 16 vCPUs (Intel Xeon).", "r²SCAN single point in our DFT code (172 atoms): 1,461 s on 16 vCPUs (Intel Xeon).", "r²SCAN single point in our DFT code, 2 runs (168 to 172 atoms): 238 to 290 s each on 16 vCPUs (Intel Xeon)."]}